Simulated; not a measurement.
{"step": "C2H5* → CH3CH* + H*", "face": "Rh(100)", "about": "Part of a network of reactions for the thermal atomic layer deposition of Rh on itself. The slab was cut from the crystal at rev-vdW-DF2's lattice (a = 3.811 Å), and is 7.6 Å thick, with its lowest 60% of atoms held. In rev-vdW-DF2 its surface energy is 14% above that of the lowest face that was tried, (111). In rev-vdW-DF2's tests of this slab with Cl, CO and an adatom, a finer k-mesh than the energies' moved an energy of adsorption by up to 0.01 eV (0.6%), a wider cell (where the site was the same) by 0.007 eV (0.4%), and more held layers by 0.02 eV (1.1%), where the percentages are of those energies' mean size.", "method": "Plane-wave PAW DFT in our DFT code. rev-vdW-DF2 made the structures and vibrations, from starts that learned potentials proposed, and r²SCAN+rVV10, optB88-vdW and RPBE are single points on those structures. optB88-vdW is close kin to rev-vdW-DF2, so their agreement shows little, and RPBE has no dispersion, so it binds large fragments too weakly. A star marks what is adsorbed. Each fragment is alone in its cell on a clean face, where a film that grows is crowded and rough. Energies are electronic, with no zero-point energy unless they say so. The slab is Rh80, with its lowest 48 atoms held, in a cell of 1.16 nm² by 25 Å, with a dipole correction. Its k-mesh is 2×2 shifted for structures and 3×3 for energies, which are extrapolated from a Gaussian smearing of 0.2 eV. Each energy had a search for lower electronic states. rev-vdW-DF2's also tested for a magnet, and the other methods have spin only where it found one. Wavenumbers are with the slab held still, so by the reduced mass the stretch of a bond to one of its atoms is too low, by up to about half where that atom is much the lighter. Reactants and products are each at their lowest found, and apart, from runs that aren't among those timed here. Atoms count as bonded within 1.22 times the sum of their covalent radii plus 0.1 Å, and hollows of different stacking aren't told apart.", "search": "The learned potential PET-MAD began 18 scans and 40 guesses with the bonds half made, and refined the lowest, which it also tried at 24 other places. Another learned potential climbed from 32 copies of the lowest tops. DFT tried 1 of the lowest paths, and a lower one may exist. Moves between sites and conformers are taken to be faster than the step. One calculator jumped between all these structures, which is the likely cause of any warning on its trajectory's energy.", "known_errors": ["Against 15 barriers of small molecules on Ru, Rh, Ir and NiAl, derived from measurements (three are those of functionals that match molecular beams, one of them RPBE), the mean absolute error was 0.41 eV (46% of the mean size) in rev-vdW-DF2, 0.50 (55%) in r²SCAN+rVV10, 0.35 (39%) in optB88-vdW and 0.16 (18%) in RPBE. On average rev-vdW-DF2 put the 7 from the gas 0.56 eV (77%) too low, the 5 splittings on the surface 0.29 eV (31%) too low and the 3 recombinations 0.28 eV (22%) too high. In rev-vdW-DF2, 29 differences between them of over 0.2 eV (0.87 on average) were 58% off, and 86% had the right sign. So rev-vdW-DF2 missed our pass mark (0.2 eV and 25%, with differences under 50% off and 85% right in sign). RPBE met it. Trends between faces are barely tested. No measured case had a halogen, a precursor or a large ligand, or was on Mo or a silicide.", "A random 162 steps were searched again on PET-MAD alone, about three times as hard and from another seed. In rev-vdW-DF2 its top was over 0.1 eV lower (about 14% of a typical barrier) in 24, and that much higher in 11. Only 10 of the lower ones were converged saddles that lead to the products, and those were at most 0.5 eV lower.", "As a test of the program alone, VASP made r²SCAN+rVV10 single points on the same structures for 1099 steps of smaller fragments without spin. Its barriers differed from our DFT code's by a mean 0.004 eV (0.6% of their mean size), and by at most 0.03."], "outcome": "The top is a saddle that was converged on DFT's forces, with a negative curvature along its mode. DFT relaxations from its two sides gave the structures before and after it. Those could stop at 0.05 eV/Å, so either may be a shelf and no true minimum.", "top_above_the_reactants_eV": {"rev-vdW-DF2": 0.26, "r²SCAN+rVV10": 0.25, "optB88-vdW": 0.3, "RPBE": 0.31, "range": "0.06 eV, 21% of their mean size (0.05 eV without RPBE)"}, "reaction_energy_eV": {"rev-vdW-DF2": -0.32, "r²SCAN+rVV10": -0.42, "optB88-vdW": -0.2, "RPBE": -0.2, "range": "0.22 eV, 77% of their mean size (0.22 eV without RPBE)", "signs": "agree"}, "rates": {"about": "By transition-state theory, at kT/h over the highest in free energy of the top and the two sides, with no tunnelling, diffusion or count of equivalent paths. Where two fragments meet, a constant is per site, and is to be multiplied by both coverages. The adsorbate's atoms vibrate harmonically on a rigid slab, with imaginary modes and those under 50 cm⁻¹ raised to that, which understates the entropy of what is loosely bound.", "°C": [200, 300, 400], "forward": {"rev-vdW-DF2_zero_point_change_to_the_top_eV": -0.11, "rev-vdW-DF2_prefactor_over_the_top_at_300_°C_per_s": "6.1e+12", "log10_rate_constant_per_s": {"rev-vdW-DF2": [11.1, 11.5, 11.7], "r²SCAN+rVV10": [11.2, 11.5, 11.8], "optB88-vdW": [10.7, 11.1, 11.4], "RPBE": [10.6, 11.0, 11.4], "range": [0.6, 0.5, 0.4], "range_without_RPBE": [0.5, 0.4, 0.4]}}, "backward": {"rev-vdW-DF2_zero_point_change_to_the_top_eV": 0.06, "rev-vdW-DF2_prefactor_over_the_top_at_300_°C_per_s": "1.1e+13", "log10_rate_constant_per_s": {"rev-vdW-DF2": [6.1, 7.4, 8.2], "r²SCAN+rVV10": [5.2, 6.6, 7.6], "optB88-vdW": [7.0, 8.1, 8.8], "RPBE": [6.9, 8.0, 8.8], "range": [1.8, 1.5, 1.2], "range_without_RPBE": [1.8, 1.5, 1.2]}}}, "in_rev-vdW-DF2": {"apart": {"C2H5*": "C to 2 Rh; H to 1 Rh", "CH3CH*": "C to 4 Rh; H to 2 Rh", "H*": "H to 2 Rh"}, "along_the_path": {"before": {"eV_against_the_top_on_the_structures_mesh": -0.26, "parting_C1–H2_Å": 1.16, "bonded": "C to 2 Rh; H to 1 Rh"}, "top": {"eV_against_the_top_on_the_structures_mesh": 0.0, "parting_C1–H2_Å": 1.6, "bonded": "C to 2 Rh; H to 1 Rh"}, "after": {"eV_against_the_top_on_the_structures_mesh": -0.55, "parting_C1–H2_Å": 2.79, "bonded": "C to 2 Rh; H to 2 Rh"}}, "at_the_top": {"bonds_to_the_slab_Å": {"C1–Rh(s)": [2.06, 2.12], "H2–Rh(s)": [1.61]}, "own_bonds_Å": {"C1–H3": 1.1, "C1–C4": 1.51, "C4–H5": 1.1, "C4–H6": 1.1, "C4–H7": 1.11}, "bader_charge_e": -0.12, "bader_charges_e": {"C1": -0.21, "H2": -0.01, "H3": 0.03, "C4": 0.02, "H5": 0.02, "H6": 0.02, "H7": -0.0}, "work_function_eV": {"clean": 5.37, "with_it": 4.96}, "d_band_centre_of_the_bonded_atoms_when_clean_eV": -1.69, "largest_move_of_a_slab_atom_Å": 0.16, "wavenumbers_cm-1": "760i 68 96 182 230 292 442 479 876 937 980 1016 1201 1334 1392 1400 1914 2856 2912 2933 2970", "structure_Å": "C1 0.00 0.00 1.72; H2 -0.22 1.59 1.74; H3 -0.98 -0.16 2.20; C4 1.12 -0.15 2.72; H5 1.11 -1.17 3.14; H6 1.02 0.56 3.55; H7 2.12 0.01 2.27; Rh(s) 0.05 -1.24 0.07; Rh(s) 0.05 1.44 0.16"}}, "run_times": ["a search for a fragment's poses with the learned potential PET-MAD (87 atoms): 200 s on 16 vCPUs (Intel Xeon).", "a search for a step's saddles with the learned potential PET-MAD (87 atoms): 1,256 s on 16 vCPUs (Intel Xeon).", "rev-vdW-DF2 search for a saddle and its ends in our DFT code, with the learned potential PET-MAD choosing the steps (87 atoms): 668 s on 16 vCPUs (AMD EPYC).", "rev-vdW-DF2 relaxation of a slab in our DFT code (80 atoms): 67 s on 16 vCPUs (Intel Xeon).", "rev-vdW-DF2 single point on a slab in our DFT code, with a search for lower electronic states, 3 runs (80 to 87 atoms): 36 to 1,372 s each on 16 vCPUs (AMD EPYC, Intel Xeon).", "r²SCAN+rVV10 single point on a slab in our DFT code, with a search for lower electronic states, 2 runs (80 to 87 atoms): 157 to 210 s each on 16 vCPUs (AMD EPYC).", "optB88-vdW single point on a slab in our DFT code, with a search for lower electronic states, 2 runs (80 to 87 atoms): 103 to 129 s each on 16 vCPUs (AMD EPYC, Intel Xeon).", "RPBE single point on a slab in our DFT code, with a search for lower electronic states, 2 runs (80 to 87 atoms): 107 to 153 s each on 16 vCPUs (Intel Xeon).", "searches for saddles and their ends with a learned potential, and not DFT (87 atoms): 25 s on one shared H100.", "rev-vdW-DF2 force constants of an adsorbate by finite differences in our DFT code, 2 runs (87 atoms): 580 to 1,382 s each on 16 vCPUs (AMD EPYC, Intel Xeon)."]}